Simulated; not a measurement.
{"material": "amorphous Al₀.₈P₀.₂O₁.₇ on Si", "family": "amorphous insulators on silicon, germanium and other cubic channels", "design": {"channel": "Si", "host": "Al", "guest": "P", "share": 0.2, "nitrogen": 0}, "what": "one periodic stack of amorphous Al₀.₈P₀.₂O₁.₇ and Si(001), with two interfaces", "formula": "Al40O101P10Si88", "method": "A stack is periodic, with two abrupt interfaces on Si(001), and has no native oxide, interlayer, hydrogen or fixed charge. The insulator has just enough extra anions to take the electrons of the faces' cut bonds. The insulator was melted and quenched between the faces by the learned potential PET-MAD, with every mass set to 25 u, under restraints that keep the channel whole, its back bonds free of anions, the anions apart and the film unpolarised. Then r²SCAN relaxed it for up to about eight steps at one k-point, with the channel's inner planes held, and lined up the two sides by the potentials at their atoms. The insulator's edges are medians over 6 cells of the glass alone, which PET-MAD quenched and r²SCAN relaxed. They are from PBE0 with 1/ε∞ of exact exchange, in one snapshot of PET-MAD's zero-point and 300 K vibrations. The channel's edges are HSE06's at r²SCAN's lattice, with the valence edge raised as spin–orbit coupling raises r²SCAN's. The code is our DFT code, but for the channel's lattice and spin–orbit shift and the glass's ε∞, which are VASP's.", "check_against_measurements": {"summary": "This method failed its check, against internal photoemission from one group on 12 channels and photoemission from seven groups on silicon. Between channels, a change in the insulator's conduction edge over the channel's valence edge was 0.68 eV off (root mean square), where 0.5 was allowed and predicting no change gives 0.70. A change of insulator was 0.69 eV off for electrons, against 0.64, and 0.87 for holes, against 0.92. Without silica, both were about twice as far off as predicting no change. Against internal photoemission, the conduction edges of insulators other than silica lay 0.5 eV too low on silicon, on average, and 0.5 eV too high on germanium. Barriers for holes were 0.7 eV too high on average, and Al₂O₃'s and HfO₂'s on silicon 0.9 to 2.3 eV too high. Nine of the alloy channels weren't compared, SiGe among them. The channel's gap, which the barrier for electrons subtracts, is unchecked, as are the density, the permittivity and the bonds.", "properties": {}}, "caveats": ["The potential feels no long-range field, and it sets where the ions near the interface end up, and so the interface's dipole. Melting eight pairs again in r²SCAN moved their mean barriers by up to 0.7 eV, and the standard errors leave that out.", "A stack has a gap if r²SCAN gives it over 0.3 eV at its one k-point. The others are averaged in, and the mean is unsound if they are the majority.", "By our own rule, a cell is partly crystallised if its cations' strongest Bragg peak is over half a perfect crystal's. Glassy ones have 0.15 to 0.4 of it, and some lie between.", "The hybrid's gaps of these glasses can miss those of real films by about 2 eV either way. Silica's is 9.9 eV against a measured 8.9 (Afanas'ev and Stesmans, 2000)."], "why_null": "On silicon, melts by this potential put the conduction edges of Al₂O₃, AlN and ZrO₂ 0.9 to 1.7 eV below those from internal photoemission, so such melts' barriers are left null where the cations are mostly Al or mostly Zr.", "against_photoemission": "This very pair wasn't compared. In the check's Al₂O₃ on Si, the insulator's conduction edge over the channel's valence edge is 1.37 eV below the median of 4 series of measurements (whose values span 0.6 eV), and the barrier for holes is 1.87 eV above the median of 6 series of measurements (whose values span 1.0 eV). This design may miss by another amount.", "this_stack": {"electron_barrier_ev": null, "hole_barrier_ev": null, "r2scan_gap_at_one_k_point_ev": 0.098}, "mean_of_all_stacks": {"electron_barrier_ev": null, "hole_barrier_ev": null, "percent_with_a_gap": 30.0}, "partly_crystallised": false, "strongest_bragg_peak_of_the_cations": 0.156, "mean_atom_of_the_channel_faces": {"bonds_to_insulator_anions": 2.062, "bonds_to_insulator_cations": 0.0, "bonds_along_the_face": 0.0, "share_with_under_four_bonds": 0.0}, "largest_force_left_ev_angstrom": 0.114, "quench_ps": 13.8, "structure_from_learned_potential": {"lattice_angstrom": [[10.88, 0.0, 0.0], [0.0, 10.88, 0.0], [0.0, 0.0, 33.229]], "sites_fractional": [["Si", 0.0306, 0.0195, 0.4105], ["Si", 0.2507, 0.2096, 0.4097], ["Si", 0.9615, 0.4604, 0.411], ["Si", 0.2589, 0.7721, 0.412], ["Si", 0.5498, 0.0188, 0.4079], ["Si", 0.7547, 0.2369, 0.4157], ["Si", 0.5063, 0.5364, 0.4131], ["Si", 0.7317, 0.7237, 0.4065], ["Si", 0.1322, 0.3697, 0.3739], ["Si", 0.3866, 0.1087, 0.3671], ["Si", 0.1287, 0.878, 0.367], ["Si", 0.371, 0.6359, 0.3681], ["Si", 0.618, 0.3752, 0.3748], ["Si", 0.8822, 0.1238, 0.3696], ["Si", 0.6338, 0.8699, 0.3651], ["Si", 0.8752, 0.6133, 0.3675], ["Si", 0.0053, 0.2513, 0.329], ["Si", 0.2516, 0.9989, 0.3261], ["Si", 0.9992, 0.7483, 0.3287], ["Si", 0.2489, 0.4997, 0.3298], ["Si", 0.5002, 0.2529, 0.3293], ["Si", 0.7574, 0.0015, 0.3272], ["Si", 0.4996, 0.7516, 0.3265], ["Si", 0.7422, 0.4937, 0.3285], ["Si", 0.125, 0.125, 0.2865], ["Si", 0.375, 0.375, 0.2865], ["Si", 0.125, 0.625, 0.2865], ["Si", 0.375, 0.875, 0.2865], ["Si", 0.625, 0.125, 0.2865], ["Si", 0.875, 0.375, 0.2865], ["Si", 0.625, 0.625, 0.2865], ["Si", 0.875, 0.875, 0.2865], ["Si", 0.0, 0.0, 0.2456], ["Si", 0.25, 0.25, 0.2456], ["Si", 0.0, 0.5, 0.2456], ["Si", 0.25, 0.75, 0.2456], ["Si", 0.5, 0.0, 0.2456], ["Si", 0.75, 0.25, 0.2456], ["Si", 0.5, 0.5, 0.2456], ["Si", 0.75, 0.75, 0.2456], ["Si", 0.125, 0.375, 0.2046], ["Si", 0.375, 0.125, 0.2046], ["Si", 0.125, 0.875, 0.2046], ["Si", 0.375, 0.625, 0.2046], ["Si", 0.625, 0.375, 0.2046], ["Si", 0.875, 0.125, 0.2046], ["Si", 0.625, 0.875, 0.2046], ["Si", 0.875, 0.625, 0.2046], ["Si", 0.0, 0.25, 0.1637], ["Si", 0.25, 0.0, 0.1637], ["Si", 0.0, 0.75, 0.1637], ["Si", 0.25, 0.5, 0.1637], ["Si", 0.5, 0.25, 0.1637], ["Si", 0.75, 0.0, 0.1637], ["Si", 0.5, 0.75, 0.1637], ["Si", 0.75, 0.5, 0.1637], ["Si", 0.125, 0.125, 0.1228], ["Si", 0.375, 0.375, 0.1228], ["Si", 0.125, 0.625, 0.1228], ["Si", 0.375, 0.875, 0.1228], ["Si", 0.625, 0.125, 0.1228], ["Si", 0.875, 0.375, 0.1228], ["Si", 0.625, 0.625, 0.1228], ["Si", 0.875, 0.875, 0.1228], ["Si", 0.9999, 0.999, 0.0785], ["Si", 0.2445, 0.257, 0.0807], ["Si", 0.001, 0.4989, 0.0797], ["Si", 0.2458, 0.7577, 0.0809], ["Si", 0.4963, 0.0006, 0.0826], ["Si", 0.7559, 0.2467, 0.081], ["Si", 0.5012, 0.496, 0.0815], ["Si", 0.7543, 0.7503, 0.0826], ["Si", 0.1239, 0.3785, 0.0347], ["Si", 0.3699, 0.1275, 0.043], ["Si", 0.1333, 0.8857, 0.0343], ["Si", 0.3703, 0.6248, 0.044], ["Si", 0.6343, 0.3738, 0.0408], ["Si", 0.8708, 0.1204, 0.0359], ["Si", 0.6283, 0.8777, 0.0445], ["Si", 0.8776, 0.6294, 0.0398], ["Si", 0.0078, 0.2342, 0.9936], ["Si", 0.2393, 0.0483, 0.9906], ["Si", 0.0198, 0.7358, 0.9976], ["Si", 0.2385, 0.5325, 0.996], ["Si", 0.5148, 0.2317, 0.0047], ["Si", 0.7135, 0.0129, 0.9957], ["Si", 0.5159, 0.7349, 0.0078], ["Si", 0.7282, 0.5288, 0.9992], ["O", 0.1494, 0.6442, 0.9016], ["Al", 0.4799, 0.3445, 0.5571], ["O", 0.5908, 0.8114, 0.6699], ["O", 0.5185, 0.5449, 0.6453], ["O", 0.9525, 0.2991, 0.8143], ["O", 0.5999, 0.4263, 0.5851], ["O", 0.6685, 0.7203, 0.9178], ["P", 0.6293, 0.8629, 0.7133], ["O", 0.8726, 0.6033, 0.7526], ["O", 0.9783, 0.5226, 0.8288], ["P", 0.3577, 0.1869, 0.4949], ["Al", 0.7252, 0.6403, 0.7747], ["Al", 0.8571, 0.2339, 0.9112], ["O", 0.1576, 0.0406, 0.5709], ["Al", 0.424, 0.3778, 0.925], ["O", 0.5521, 0.3855, 0.7308], ["Al", 0.4661, 0.9076, 0.6333], ["Al", 0.8855, 0.8589, 0.4773], ["Al", 0.9141, 0.6962, 0.5479], ["O", 0.5, 0.3572, 0.8198], ["O", 0.4752, 0.2433, 0.5129], ["O", 0.1226, 0.9083, 0.8922], ["O", 0.366, 0.799, 0.6621], ["Al", 0.0719, 0.4042, 0.8037], ["Al", 0.231, 0.4031, 0.5287], ["O", 0.6292, 0.1353, 0.8551], ["O", 0.3829, 0.4634, 0.5366], ["O", 0.1516, 0.8224, 0.7173], ["O", 0.5489, 0.9727, 0.4535], ["O", 0.5561, 0.6296, 0.7759], ["O", 0.1192, 0.0938, 0.8182], ["O", 0.4572, 0.2274, 0.9017], ["O", 0.3796, 0.7395, 0.5092], ["Al", 0.3965, 0.1863, 0.6379], ["O", 0.1238, 0.3867, 0.5673], ["O", 0.7805, 0.5513, 0.8676], ["Al", 0.8857, 0.4811, 0.6602], ["O", 0.9471, 0.535, 0.5537], ["O", 0.919, 0.7547, 0.8841], ["O", 0.7011, 0.9663, 0.5888], ["Al", 0.6443, 0.1031, 0.6739], ["Al", 0.3598, 0.5834, 0.4975], ["O", 0.9823, 0.7388, 0.5009], ["O", 0.3033, 0.0662, 0.8613], ["O", 0.1205, 0.1381, 0.9838], ["O", 0.9874, 0.5145, 0.4548], ["P", 0.0422, 0.4885, 0.5842], ["O", 0.4336, 0.5243, 0.4553], ["O", 0.4146, 0.2729, 0.6825], ["O", 0.5028, 0.7724, 0.6016], ["Al", 0.2136, 0.7987, 0.7631], ["O", 0.3478, 0.8567, 0.4383], ["O", 0.6169, 0.346, 0.657], ["Al", 0.406, 0.7974, 0.5591], ["P", 0.5477, 0.2869, 0.6985], ["O", 0.0556, 0.4594, 0.7525], ["Al", 0.2971, 0.5954, 0.9055], ["P", 0.77, 0.089, 0.5924], ["O", 0.7727, 0.5074, 0.954], ["Al", 0.688, 0.5513, 0.9107], ["O", 0.2558, 0.1078, 0.6361], ["O", 0.4165, 0.6949, 0.8975], ["O", 0.6856, 0.229, 0.775], ["O", 0.5035, 0.0581, 0.6482], ["Al", 0.4827, 0.9512, 0.7861], ["Al", 0.2042, 0.7975, 0.6704], ["O", 0.7053, 0.7673, 0.7342], ["O", 0.9811, 0.9546, 0.4503], ["O", 0.7922, 0.9614, 0.5079], ["O", 0.1673, 0.6921, 0.439], ["O", 0.8601, 0.3542, 0.4145], ["O", 0.9114, 0.0685, 0.5941], ["O", 0.7679, 0.7472, 0.5476], ["O", 0.2453, 0.2487, 0.5153], ["O", 0.1383, 0.1189, 0.4233], ["Al", 0.4342, 0.9026, 0.4825], ["O", 0.8511, 0.0429, 0.813], ["Al", 0.5139, 0.797, 0.9194], ["O", 0.7023, 0.9798, 0.7014], ["O", 0.6369, 0.1381, 0.4037], ["O", 0.3408, 0.7012, 0.7547], ["O", 0.1607, 0.6647, 0.6425], ["O", 0.3134, 0.0398, 0.9497], ["Al", 0.7, 0.1151, 0.8084], ["O", 0.1823, 0.8515, 0.8089], ["O", 0.9665, 0.1545, 0.5146], ["O", 0.9536, 0.1444, 0.8837], ["Al", 0.7723, 0.8995, 0.8251], ["O", 0.7456, 0.9437, 0.953], ["O", 0.3441, 0.2322, 0.4497], ["O", 0.1534, 0.9073, 0.6335], ["O", 0.7888, 0.7807, 0.4462], ["O", 0.6119, 0.6243, 0.9962], ["O", 0.5249, 0.8891, 0.531], ["O", 0.3489, 0.9423, 0.5931], ["O", 0.9849, 0.5783, 0.6886], ["Al", 0.8354, 0.4204, 0.8344], ["O", 0.7544, 0.9187, 0.8775], ["O", 0.3125, 0.5082, 0.9539], ["P", 0.4316, 0.6785, 0.7904], ["Al", 0.6178, 0.2747, 0.8862], ["Al", 0.1777, 0.9598, 0.8478], ["Al", 0.6121, 0.3665, 0.7825], ["Al", 0.9698, 0.1434, 0.8327], ["O", 0.4408, 0.3145, 0.9737], ["O", 0.7365, 0.1479, 0.6328], ["Al", 0.6637, 0.0372, 0.8987], ["O", 0.708, 0.1754, 0.9236], ["O", 0.6012, 0.1135, 0.9908], ["O", 0.9812, 0.4319, 0.621], ["O", 0.7472, 0.5192, 0.6351], ["O", 0.7609, 0.2041, 0.4634], ["P", 0.2243, 0.9998, 0.609], ["O", 0.5104, 0.9031, 0.734], ["Al", 0.3634, 0.4261, 0.8326], ["O", 0.9627, 0.7859, 0.9546], ["O", 0.9356, 0.2827, 0.9551], ["O", 0.1972, 0.539, 0.5012], ["O", 0.4673, 0.8075, 0.9697], ["Al", 0.0788, 0.6257, 0.4755], ["P", 0.6207, 0.4606, 0.6289], ["Al", 0.6857, 0.8818, 0.5421], ["O", 0.6221, 0.6296, 0.4203], ["O", 0.518, 0.9614, 0.9055], ["O", 0.7294, 0.475, 0.7948], ["O", 0.1275, 0.6333, 0.9879], ["O", 0.7973, 0.7423, 0.8123], ["O", 0.3502, 0.0479, 0.4974], ["O", 0.5753, 0.4301, 0.908], ["Al", 0.0195, 0.1039, 0.558], ["O", 0.7769, 0.3232, 0.8723], ["O", 0.3793, 0.0733, 0.786], ["Al", 0.889, 0.6497, 0.8469], ["O", 0.4488, 0.8057, 0.8099], ["Al", 0.3939, 0.0753, 0.9053], ["O", 0.6398, 0.9631, 0.7997], ["Al", 0.4888, 0.6979, 0.649], ["Al", 0.8111, 0.129, 0.5053], ["P", 0.947, 0.5126, 0.7286], ["O", 0.0288, 0.7455, 0.5836], ["Al", 0.0643, 0.7729, 0.9079], ["O", 0.7408, 0.1672, 0.5549], ["Al", 0.8045, 0.8202, 0.9189], ["P", 0.1404, 0.6685, 0.5973], ["O", 0.4135, 0.262, 0.5944], ["O", 0.3334, 0.4457, 0.8841], ["Al", 0.2734, 0.1565, 0.8159], ["O", 0.8661, 0.4084, 0.708], ["O", 0.23, 0.3344, 0.8131], ["O", 0.2592, 0.7029, 0.5756], ["O", 0.3668, 0.5826, 0.8166]]}, "structure_after_r2scan": {"lattice_angstrom": [[10.88, 0.0, 0.0], [0.0, 10.88, 0.0], [0.0, 0.0, 33.229]], "sites_fractional": [["Si", 0.0385, 0.0088, 0.4108], ["Si", 0.2403, 0.2148, 0.4097], ["Si", 0.9451, 0.4591, 0.4089], ["Si", 0.2698, 0.7668, 0.4144], ["Si", 0.5543, 0.0529, 0.4051], ["Si", 0.7819, 0.2162, 0.4183], ["Si", 0.5045, 0.5382, 0.4142], ["Si", 0.725, 0.7287, 0.4073], ["Si", 0.122, 0.3706, 0.3745], ["Si", 0.3802, 0.1199, 0.3672], ["Si", 0.1386, 0.8701, 0.3688], ["Si", 0.3739, 0.6329, 0.3677], ["Si", 0.5933, 0.3936, 0.3683], ["Si", 0.894, 0.1103, 0.3692], ["Si", 0.6306, 0.882, 0.3679], ["Si", 0.8685, 0.6192, 0.3678], ["Si", 0.0039, 0.2498, 0.3287], ["Si", 0.2523, 0.9983, 0.3266], ["Si", 0.0005, 0.7483, 0.3291], ["Si", 0.246, 0.4986, 0.3301], ["Si", 0.4951, 0.2514, 0.3268], ["Si", 0.757, 0.0008, 0.3272], ["Si", 0.5017, 0.7561, 0.3274], ["Si", 0.7431, 0.4966, 0.3276], ["Si", 0.125, 0.125, 0.2865], ["Si", 0.375, 0.375, 0.2865], ["Si", 0.125, 0.625, 0.2865], ["Si", 0.375, 0.875, 0.2865], ["Si", 0.625, 0.125, 0.2865], ["Si", 0.875, 0.375, 0.2865], ["Si", 0.625, 0.625, 0.2865], ["Si", 0.875, 0.875, 0.2865], ["Si", 0.0, 0.0, 0.2456], ["Si", 0.25, 0.25, 0.2456], ["Si", 0.0, 0.5, 0.2456], ["Si", 0.25, 0.75, 0.2456], ["Si", 0.5, 0.0, 0.2456], ["Si", 0.75, 0.25, 0.2456], ["Si", 0.5, 0.5, 0.2456], ["Si", 0.75, 0.75, 0.2456], ["Si", 0.125, 0.375, 0.2046], ["Si", 0.375, 0.125, 0.2046], ["Si", 0.125, 0.875, 0.2046], ["Si", 0.375, 0.625, 0.2046], ["Si", 0.625, 0.375, 0.2046], ["Si", 0.875, 0.125, 0.2046], ["Si", 0.625, 0.875, 0.2046], ["Si", 0.875, 0.625, 0.2046], ["Si", 0.0, 0.25, 0.1637], ["Si", 0.25, 0.0, 0.1637], ["Si", 0.0, 0.75, 0.1637], ["Si", 0.25, 0.5, 0.1637], ["Si", 0.5, 0.25, 0.1637], ["Si", 0.75, 0.0, 0.1637], ["Si", 0.5, 0.75, 0.1637], ["Si", 0.75, 0.5, 0.1637], ["Si", 0.125, 0.125, 0.1228], ["Si", 0.375, 0.375, 0.1228], ["Si", 0.125, 0.625, 0.1228], ["Si", 0.375, 0.875, 0.1228], ["Si", 0.625, 0.125, 0.1228], ["Si", 0.875, 0.375, 0.1228], ["Si", 0.625, 0.625, 0.1228], ["Si", 0.875, 0.875, 0.1228], ["Si", 0.9994, 0.9983, 0.0787], ["Si", 0.2432, 0.2569, 0.0811], ["Si", 0.0004, 0.4986, 0.0801], ["Si", 0.2452, 0.7571, 0.081], ["Si", 0.4957, 0.0008, 0.0832], ["Si", 0.7547, 0.246, 0.0812], ["Si", 0.5003, 0.4961, 0.0822], ["Si", 0.7534, 0.7503, 0.0828], ["Si", 0.1213, 0.3763, 0.0356], ["Si", 0.3662, 0.1237, 0.0444], ["Si", 0.1305, 0.8829, 0.0348], ["Si", 0.3672, 0.6212, 0.0448], ["Si", 0.6305, 0.372, 0.0421], ["Si", 0.8677, 0.1172, 0.037], ["Si", 0.6254, 0.8765, 0.0455], ["Si", 0.8754, 0.6272, 0.0407], ["Si", 0.0061, 0.2297, 0.9955], ["Si", 0.2366, 0.0424, 0.9926], ["Si", 0.017, 0.7317, 0.9984], ["Si", 0.2353, 0.5287, 0.9969], ["Si", 0.5109, 0.2286, 0.0063], ["Si", 0.7103, 0.0098, 0.9966], ["Si", 0.5127, 0.7327, 0.0092], ["Si", 0.7248, 0.5257, 0.0009], ["O", 0.1444, 0.6339, 0.902], ["Al", 0.4806, 0.3395, 0.5557], ["O", 0.5788, 0.8027, 0.6709], ["O", 0.512, 0.5383, 0.6422], ["O", 0.9316, 0.2874, 0.8157], ["O", 0.6013, 0.4258, 0.5821], ["O", 0.6623, 0.7125, 0.9206], ["P", 0.6134, 0.8512, 0.715], ["O", 0.8465, 0.5858, 0.7543], ["O", 0.9607, 0.5117, 0.8298], ["P", 0.3522, 0.1899, 0.4937], ["Al", 0.703, 0.6275, 0.7773], ["Al", 0.855, 0.2231, 0.9133], ["O", 0.1556, 0.0348, 0.5711], ["Al", 0.4159, 0.3685, 0.9259], ["O", 0.5617, 0.3827, 0.7276], ["Al", 0.4614, 0.9005, 0.6334], ["Al", 0.8874, 0.8531, 0.4773], ["Al", 0.9066, 0.686, 0.546], ["O", 0.4656, 0.3451, 0.8123], ["O", 0.4725, 0.243, 0.5106], ["O", 0.1168, 0.8989, 0.8942], ["O", 0.3564, 0.79, 0.6606], ["Al", 0.0502, 0.3926, 0.8045], ["Al", 0.2248, 0.3964, 0.5304], ["O", 0.627, 0.1307, 0.8582], ["O", 0.3769, 0.4539, 0.5376], ["O", 0.1461, 0.8283, 0.7177], ["O", 0.5516, 0.0126, 0.4514], ["O", 0.5347, 0.6214, 0.7794], ["O", 0.1059, 0.0859, 0.8198], ["O", 0.454, 0.217, 0.9045], ["O", 0.3772, 0.7166, 0.5125], ["Al", 0.3996, 0.1803, 0.6369], ["O", 0.1245, 0.3865, 0.5707], ["O", 0.7644, 0.5447, 0.8686], ["Al", 0.8771, 0.4873, 0.6598], ["O", 0.9457, 0.5269, 0.5527], ["O", 0.9114, 0.7438, 0.8848], ["O", 0.6899, 0.9517, 0.5885], ["Al", 0.6391, 0.0919, 0.6761], ["Al", 0.3557, 0.5693, 0.4978], ["O", 0.9788, 0.7285, 0.4996], ["O", 0.2924, 0.0613, 0.8626], ["O", 0.1189, 0.1337, 0.9866], ["O", 0.9797, 0.5092, 0.4527], ["P", 0.0394, 0.489, 0.585], ["O", 0.433, 0.513, 0.4555], ["O", 0.4219, 0.2745, 0.6794], ["O", 0.4975, 0.7685, 0.6005], ["Al", 0.199, 0.7988, 0.7641], ["O", 0.3642, 0.8501, 0.4398], ["O", 0.6266, 0.3477, 0.6539], ["Al", 0.4013, 0.791, 0.5574], ["P", 0.5565, 0.2884, 0.6941], ["O", 0.0328, 0.4465, 0.7535], ["Al", 0.2919, 0.5852, 0.9055], ["P", 0.7632, 0.0711, 0.5937], ["O", 0.7655, 0.5008, 0.9556], ["Al", 0.6782, 0.5439, 0.9128], ["O", 0.2551, 0.1105, 0.6348], ["O", 0.4144, 0.6825, 0.8993], ["O", 0.6626, 0.2129, 0.7751], ["O", 0.4983, 0.0487, 0.6502], ["Al", 0.4662, 0.9419, 0.7873], ["Al", 0.196, 0.7976, 0.6709], ["O", 0.6855, 0.7533, 0.7361], ["O", 0.9819, 0.95, 0.4507], ["O", 0.7953, 0.9515, 0.5099], ["O", 0.1752, 0.6897, 0.4415], ["O", 0.8274, 0.3602, 0.4118], ["O", 0.9038, 0.0445, 0.5952], ["O", 0.7592, 0.7337, 0.5461], ["O", 0.2414, 0.2434, 0.5167], ["O", 0.1362, 0.1169, 0.4245], ["Al", 0.4457, 0.9255, 0.4791], ["O", 0.8359, 0.0319, 0.8136], ["Al", 0.5084, 0.7889, 0.9205], ["O", 0.689, 0.9684, 0.7051], ["O", 0.6405, 0.1832, 0.4013], ["O", 0.3203, 0.6926, 0.7571], ["O", 0.1396, 0.6693, 0.6434], ["O", 0.3095, 0.0338, 0.9514], ["Al", 0.6847, 0.1046, 0.8099], ["O", 0.1626, 0.844, 0.8105], ["O", 0.9659, 0.1521, 0.519], ["O", 0.9423, 0.1287, 0.8846], ["Al", 0.7575, 0.8889, 0.8262], ["O", 0.7404, 0.9369, 0.9544], ["O", 0.3334, 0.2402, 0.4495], ["O", 0.1512, 0.9107, 0.6346], ["O", 0.7821, 0.7828, 0.4474], ["O", 0.6107, 0.6233, 0.9992], ["O", 0.522, 0.8854, 0.5267], ["O", 0.3476, 0.9403, 0.5933], ["O", 0.9696, 0.5792, 0.6922], ["Al", 0.8174, 0.4109, 0.8368], ["O", 0.7461, 0.9078, 0.8788], ["O", 0.3074, 0.5019, 0.9548], ["P", 0.4098, 0.6716, 0.7931], ["Al", 0.6166, 0.2639, 0.8922], ["Al", 0.1658, 0.9533, 0.8493], ["Al", 0.5929, 0.3531, 0.7813], ["Al", 0.9548, 0.1321, 0.8335], ["O", 0.4343, 0.3094, 0.9755], ["O", 0.7322, 0.1284, 0.6343], ["Al", 0.6596, 0.027, 0.9009], ["O", 0.7063, 0.1635, 0.9272], ["O", 0.5979, 0.1106, 0.9934], ["O", 0.9763, 0.4377, 0.6222], ["O", 0.7425, 0.5287, 0.6327], ["O", 0.7756, 0.1873, 0.465], ["P", 0.2243, 0.9989, 0.6092], ["O", 0.4945, 0.8915, 0.7356], ["Al", 0.3415, 0.4183, 0.8321], ["O", 0.9578, 0.7774, 0.9553], ["O", 0.9357, 0.2747, 0.9562], ["O", 0.1912, 0.5254, 0.5002], ["O", 0.4621, 0.8023, 0.9709], ["Al", 0.0774, 0.616, 0.4742], ["P", 0.6203, 0.4621, 0.6258], ["Al", 0.681, 0.8699, 0.541], ["O", 0.6188, 0.6311, 0.4218], ["O", 0.5115, 0.9533, 0.9066], ["O", 0.7066, 0.4602, 0.7979], ["O", 0.1255, 0.6302, 0.989], ["O", 0.7806, 0.7316, 0.8136], ["O", 0.3459, 0.0507, 0.495], ["O", 0.5683, 0.4201, 0.9105], ["Al", 0.0137, 0.089, 0.561], ["O", 0.7719, 0.3179, 0.8775], ["O", 0.3614, 0.0623, 0.7866], ["Al", 0.8744, 0.6402, 0.8478], ["O", 0.4272, 0.7995, 0.8121], ["Al", 0.3869, 0.0667, 0.906], ["O", 0.6217, 0.9532, 0.803], ["Al", 0.4793, 0.6904, 0.6472], ["Al", 0.8143, 0.1172, 0.5088], ["P", 0.9266, 0.503, 0.7294], ["O", 0.0142, 0.7443, 0.5828], ["Al", 0.0577, 0.7616, 0.9078], ["O", 0.7378, 0.1545, 0.5571], ["Al", 0.799, 0.8112, 0.9202], ["P", 0.1273, 0.6716, 0.5978], ["O", 0.4268, 0.2502, 0.593], ["O", 0.3261, 0.4336, 0.8847], ["Al", 0.2592, 0.1496, 0.8165], ["O", 0.8511, 0.403, 0.7051], ["O", 0.2066, 0.3266, 0.8148], ["O", 0.2466, 0.7078, 0.5775], ["O", 0.3441, 0.5781, 0.82]]}, "definitions": "The barrier for holes is the channel's valence edge less the insulator's, and that for electrons is the insulator's conduction edge less the channel's. By our own rule, the glass's valence edge passes over one filled level for every 20 anions, which in oxides usually puts it 0.2 to 0.7 eV under the highest, and with nitrogen can put it further. Its conduction edge passes over up to as many empty levels that are spread over fewer than ten atoms.", "run_times": ["r²SCAN and HSE06 on the channel's crystal in our DFT code (8 atoms): 26 s on 16 vCPUs (Intel Xeon).", "melt, quench and vibrations of the glass with PET-MAD, 6 runs (119 atoms): 1,137 to 1,260 s each on 4 vCPUs (Intel Xeon).", "r²SCAN relaxation of the glass in our DFT code, 6 runs (119 atoms): 108 to 383 s each on 16 vCPUs (AMD EPYC, Intel Xeon).", "levels of the glass in our DFT code, once with HSE06 and twice with dielectric-dependent PBE0, 6 runs (119 atoms): 293 to 445 s each on 16 vCPUs (AMD EPYC).", "melt and quench of the insulator on the channel with PET-MAD, 10 runs (239 atoms): 562 to 1,714 s each on 16 vCPUs (AMD EPYC, Intel Xeon).", "r²SCAN relaxation of the stack in our DFT code, 10 runs (239 atoms): 91 to 303 s each on 16 vCPUs (AMD EPYC, Intel Xeon)."]}